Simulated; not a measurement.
{"formula": "MnRh2O4", "space_group": "Fd-3m", "property": "a calculation that gave no result", "of": {"calculation": "magnetocrystalline anisotropy", "settings": {"functional": "r2SCAN", "self-consistent": false}}, "method": {"name": "magnetocrystalline anisotropy, for the crystal as relaxed in r²SCAN+U (U = 1.7 eV on Mn)", "program": "dft"}, "notes": ["The remaining notes are on the crystal's structure and ground state.", "In our tests on oxides, the gap in r²SCAN with a U missed measured ones by 0.5 eV on average, and was about as often too wide as too narrow.", "r²SCAN+U can choose the wrong magnetic order, or give one to a crystal that really has none."], "structure": {"origin_choice": 2, "cell": {"a": 8.634}, "sites": [["Mn", "8a", 0.125, 0.125, 0.125], ["Rh", "16d", 0.5, 0.5, 0.5], ["O", "32e", 0.2627, 0.2627, 0.2627]], "relaxed_in": "r²SCAN+U (U = 1.7 eV on Mn)", "starting_structure": "a calculated one from the Materials Project"}, "ground_state": {"method": "r²SCAN+U", "program": "dft", "energy_above_hull_meV_per_atom": 0, "magnetic_order": "antiferromagnetic"}, "notes_on_the_results": {"notes": ["It gave no orbital moments. Spin–orbit coupling is added to the collinear state by second variation. In r²SCAN the spin moments within atomic spheres are Mn ±3.97 μB. This calculation leaves out the U, so its moments and gap differ from the ground state's. Without spin–orbit coupling, and on a rough k-mesh, the gap is about 1.2 eV. The crystal and its order are cubic, so to second order in the coupling no direction is favoured. The fourth-order constant that is left isn't calculated. Orbital moments within atomic spheres are all under 0.002 μB. The finest k-mesh has 64 points, with 96 empty bands and a smearing of 0.05 eV."]}, "run_times": {"this_calculation": ["r²SCAN single point with force-theorem magnetic anisotropy (14 atoms, 4×4×4 k-mesh, spin-polarised): 51 s on 4 vCPUs (AMD EPYC)."]}}